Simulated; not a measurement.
{"stack_from_the_bottom_up": "W(110) | about 10 Å of melt-quenched TiN | W(110)", "subject": "The electrical resistance and the adhesion of a thin melt-quenched film between two conductors, as at the floor of a via in a chip's wiring.", "series": ["Conductors on both sides of about 10 Å of melt-quenched TiN (what changes is the conductor)", "Films of melt-quenched TiN between two crystals of W(110) (what changes is the film's thickness)", "Liners between two crystals of W(110) (what changes is the liner, which is one sheet, a film of about 1 nm, or a few such films)"], "method": {"structure": "Plane-wave PAW r²SCAN in our DFT code, at 0 K, with a smooth cutoff centred on 510 eV and no spin–orbit coupling. The slab has 198 atoms and 85 Å², with vacuum beyond it and a dipole correction. Its crystals share one plane lattice, at which each bulk was relaxed along the normal. Each lead's outer planes keep that bulk's spacing, and the upper ones move as one block. The rest was relaxed with 10 k-points in the plane and 0.2 eV of Gaussian smearing, without spin.", "search": "The film's atoms were placed at random and heated to 4750 K between frozen leads, at a chosen density, on the learned potential PET-MAD-XS. It was cooled at once or within up to 7 ps (with every mass set to 40 u), and then briefly warmed to 700 K with the leads and its thickness free. Of 45 such quenches, PET-MAD picked the lowest that kept both leads whole and were nowhere much ordered, or else the least ordered. r²SCAN relaxed 3, which can order one further, and its lowest is given. So they're small samples of a very fast quench, chosen against order, and neither the film's lowest form nor a deposited film.", "resistance": "Landauer transmission at zero bias between two semi-infinite perfect crystals, from plane-wave PAW DFT in our DFT code, in r²SCAN, PBEsol, LAK (the meta-GGA of Lebeda, Aschebrock and Kümmel) and PBEsol+SOC (with spin–orbit coupling), all on one structure. The junction's potential comes from a slab of 318 atoms, with about 15 Å or more of each crystal, k-points that span 38 Å or more, a Gaussian smearing of 0.1 eV and no search for lower electronic states. Each crystal's potential comes from a bulk run of its own. The plane waves fade out smoothly around 510 eV in r²SCAN, 480 eV in PBEsol, 570 eV in LAK and 480 eV in PBEsol+SOC. The conductance per area, G, is averaged over the electrons' energies at 300 K, with the atoms at rest, and is summed over 62 inequivalent k-points in r²SCAN, on a fixed mesh of 12×10. With G₁ and G₂ the perfect crystals' ballistic conductances, the specific resistance is 1/G − (1/G₁ + 1/G₂)/2, a formula that takes the arriving electrons' directions to be randomised. 1 fΩ m² is 10⁻¹⁵ Ω m².", "adhesion": "The stack is parted at the weakest rigid cut that was found, which may run through the film, along one of its faces or just inside a lead. The rigid work of separation leaves each half's atoms as they were. The potentials ranked 81 partings, and r²SCAN their best 3. The relaxed work is the same cut's, and is lowered by any energy that the quenched film frees by rearranging, so that cut or another may relax to much less. The whole film is also parted rigidly from each lead, which strips off any of its light atoms that have bonded to that lead, and can leave one with no neighbour. Each half keeps the stack's plane lattice, and for the relaxed work was shaken and relaxed by r²SCAN, with no search for reconstructions. The energies are single points with 20 k-points and 0.15 eV of smearing, extrapolated to none, each with a search for lower electronic states, which tries other magnetic orders in r²SCAN only. PBEsol and RPBE use r²SCAN's structures, scaled evenly to their own mean volume of the two leads."}, "checks_and_errors": {"resistance": "This method missed its lab check. On sharp joins of 27 pairs of elemental metals, the main method differed from the resistances measured in cold, mostly sputtered multilayers by a factor of 1.8 on average, with 16 too high, and several off by over threefold. A magnet counted by a quarter of the sum of its two spins' resistances. Without the 4 pairs that mix most in those samples the mean factor was 1.6. Where two pairs' measurements differ by over 75%, it ordered them rightly 83% of the time. Through a layer of h-BN it was many orders of magnitude under the one measurement, whose transferred sheet may not have been in clean contact. We found no usable measurement for a conducting liner, a residue or a compound's join. As a second code, SIESTA with TBtrans repeated 88 of our smaller junctions in PBEsol, on the same structures and by the same formula. Of those, 53 had a liner or residue, and 81 were drawn at random. It gave no result on 2 more. It hadn't finished 2 more. Our DFT code's whole resistance differed from SIESTA's by a median 1.9%, and by at most 17%.", "adhesion": "Works of adhesion missed our lab check, on 12 similar pairs, nearly all with Cu. Clean cells at 0 K differed from the measurements, most of which were made hot, by 99% of their size on average (10 too high).", "our_tests_of_these_stacks": "In 12 stacks without a quenched film, longer leads with refined k-points moved the resistance by under 4%, but by 9% through graphene, and in eight denser k-points moved the work by under 1%. The other samples show how much the arrangement matters. No wider repeat or slower quench was tried.", "limits": "Each sample is one small periodic patch, whose atoms are at rest. Semilocal functionals can make an oxide or a nitride conduct too well."}, "layers_in_r²SCAN": {"lower W": {"crystal": "bcc", "surface_cells": 12, "principal_strains_in_the_plane_percent": [0.0, 0.0], "strain_along_the_normal_percent": 0.0}, "TiN": {"atoms": {"Ti": 39, "N": 39}, "atoms_per_nm2": 91.5, "range_of_their_heights_A": 9.88}, "upper W": {"crystal": "bcc", "surface_cells": 12, "principal_strains_in_the_plane_percent": [0.0, 0.0], "strain_along_the_normal_percent": 0.0, "least_angle_between_its_closest_rows_and_those_of_the_crystal_below_deg": 0}}, "resistance": {"by_method": {"r²SCAN": {"specific_resistance_fOhm_m2": 4.09, "conductance_per_fOhm_m2": 0.1872, "perfect_crystal's_ballistic_conductance_per_fOhm_m2": 0.801, "percent_of_channels_reflected": 76.6, "change_in_the_resistance_on_every_other_k_point_percent": -1.9}, "PBEsol": {"specific_resistance_fOhm_m2": 3.84, "conductance_per_fOhm_m2": 0.2016, "perfect_crystal's_ballistic_conductance_per_fOhm_m2": 0.889, "percent_of_channels_reflected": 77.3, "change_in_the_resistance_on_every_other_k_point_percent": -1.2}, "LAK": {"specific_resistance_fOhm_m2": 4.33, "conductance_per_fOhm_m2": 0.1736, "perfect_crystal's_ballistic_conductance_per_fOhm_m2": 0.7, "percent_of_channels_reflected": 75.2, "change_in_the_resistance_on_every_other_k_point_percent": -1.4}, "PBEsol+SOC": {"specific_resistance_fOhm_m2": 4.21, "conductance_per_fOhm_m2": 0.18, "perfect_crystal's_ballistic_conductance_per_fOhm_m2": 0.742, "percent_of_channels_reflected": 75.8, "change_in_the_resistance_on_every_other_k_point_percent": -1.9}}, "range_across_methods_as_percent_of_their_mean": 12.1, "what_it_adds_to_a_via_of_10_by_10_nm_in_r²SCAN_ohm": 40.9}, "adhesion": {"the weakest cut": {"rigid_work_of_separation_J_m2": {"r²SCAN": 5.02, "PBEsol": 5.21, "RPBE": 4.1}, "relaxed_work_of_separation_J_m2": {"r²SCAN": 3.13, "PBEsol": 3.35, "RPBE": 2.32}, "where": "The cut leaves 30 N + 30 Ti of the film below it and 9 N + 9 Ti above.", "work_functions_of_the_relaxed_faces_in_r²SCAN_eV": {"lower half": 3.2, "upper half": 4.17}}, "lower W | TiN": {"rigid_work_of_parting_the_whole_film_from_that_lead_J_m2": {"r²SCAN": 7.47, "PBEsol": 7.74, "RPBE": 6.4}}, "TiN | upper W": {"rigid_work_of_parting_the_whole_film_from_that_lead_J_m2": {"r²SCAN": 5.58, "PBEsol": 5.84, "RPBE": 4.73}}}, "other_samples": [{"r²SCAN_energy_over_the_given_form_J_m2": 0.088, "r²SCAN_specific_resistance_fOhm_m2": 4.59, "r²SCAN_rigid_work_of_separation_J_m2": 4.76, "r²SCAN_relaxed_work_of_separation_J_m2": 3.12, "notes": ["The film is disordered, apart from any layering.", "The cut leaves 27 Ti + 26 N of the film below it and 13 N + 12 Ti above.", "As the halves relaxed, 9 of the film's 78 atoms moved by over 0.5 Å, and the furthest went 1.3 Å."]}, {"r²SCAN_energy_over_the_given_form_J_m2": 0.581, "r²SCAN_specific_resistance_fOhm_m2": 4.99, "r²SCAN_rigid_work_of_separation_J_m2": 4.87, "r²SCAN_relaxed_work_of_separation_J_m2": 3.26, "notes": ["The film is disordered, apart from any layering.", "The cut leaves 3 N of the film below it and 39 Ti + 36 N above.", "As the halves relaxed, 12 of the film's 78 atoms moved by over 0.5 Å, and the furthest went 1.3 Å."]}], "with_copper_for_comparison": {"Cu(111) | about 10 Å of melt-quenched TiN | Cu(111)": {"specific_resistance_fOhm_m2": {"r²SCAN": 4.5, "PBEsol": 4.15, "LAK": 4.62}, "rigid_work_of_separation_J_m2": {"r²SCAN": 2.14, "PBEsol": 2.34, "RPBE": 1.53}, "notes": ["The cut parts the whole film cleanly from the lower lead."]}}, "bonds_and_charges_in_r²SCAN": {"TiN": {"its_atoms": {"Ti": {"atoms": 39, "mean_bader_charge_e": 1.58}, "N": {"atoms": 39, "mean_bader_charge_e": -1.73}}, "their_neighbours": {"N-N": {"shortest_A": 2.54}, "N-Ti": {"shortest_A": 1.9, "within_2.59_A": {"for_each_atom": 4.5, "mean_A": 2.12}}, "N-W": {"shortest_A": 2.0, "within_2.59_A": {"for_each_atom": 0.9, "mean_A": 2.14}}, "Ti-N": {"shortest_A": 1.9, "within_2.59_A": {"for_each_atom": 4.5, "mean_A": 2.12}}, "Ti-Ti": {"shortest_A": 2.42, "within_3.48_A": {"for_each_atom": 8.1, "mean_A": 3.01}}, "Ti-W": {"shortest_A": 2.66, "within_3.48_A": {"for_each_atom": 1.7, "mean_A": 3.03}}}, "the_leads'_atoms_that_it_touches_beyond_that_range": {"W": {"atoms": 24, "mean_bader_charge_e": 0.22}}}, "the leads' deeper relaxed planes": {"lower W": {"W": {"atoms": 24, "mean_bader_charge_e": 0.02}}, "upper W": {"W": {"atoms": 24, "mean_bader_charge_e": 0.02}}}, "net_bader_charge_e_per_nm2": {"lower W": 5.0, "TiN": -6.9, "upper W": 1.8}}, "notes": ["The film is partly ordered: in its most ordered slice of 16 heavy atoms, the strongest Bragg peak off the normal has 0.90 of a lattice's amplitude, against 0.70 for random places.", "Of its 39 N atoms, the lower lead bonds to 7 and the upper to 6.", "As the halves relaxed, 12 of the film's 78 atoms moved by over 0.5 Å, and the furthest went 1.4 Å.", "r²SCAN found moments of up to 0.7 μB in the lower half, 0.2 μB in the upper half, 0.8 μB in the rigid lower half and 0.7 μB in the rigid upper half, counting the slab's far faces.", "PBEsol found moments of up to 0.4 μB in the rigid lower half and 0.2 μB in the rigid upper half, counting the slab's far faces.", "RPBE found moments of up to 0.6 μB in the rigid lower half and 0.4 μB in the rigid upper half, counting the slab's far faces."], "structure": {"about": "The relaxed slab. Its first 24 atoms and its next 24 are perfect crystal, which the lower and the upper lead continue.", "cell_A": [[8.9632, 0.0, 0.0], [-4.4816, 9.507, 0.0], [0.0, 0.0, 44.0]], "atoms_A": [["W", 4.482, 3.169, 8.741], ["W", 6.722, 1.584, 8.741], ["W", 0.0, 0.0, 8.741], ["W", -2.241, 7.922, 8.741], ["W", 0.0, 6.338, 8.741], ["W", 2.241, 4.753, 8.741], ["W", 2.241, 1.584, 8.741], ["W", 4.482, 0.0, 8.741], ["W", 2.241, 7.922, 8.741], ["W", 4.482, 6.338, 8.741], ["W", -2.241, 4.753, 8.741], ["W", 0.0, 3.169, 8.741], ["W", 4.482, 1.584, 6.5], ["W", 6.722, 0.0, 6.5], ["W", 4.482, 7.922, 6.5], ["W", -2.241, 6.338, 6.5], ["W", 0.0, 4.753, 6.5], ["W", 2.241, 3.169, 6.5], ["W", 2.241, 0.0, 6.5], ["W", 0.0, 7.922, 6.5], ["W", 2.241, 6.338, 6.5], ["W", 4.482, 4.753, 6.5], ["W", 6.722, 3.169, 6.5], ["W", 0.0, 1.584, 6.5], ["W", 4.309, 5.165, 34.57], ["W", 6.55, 3.58, 34.57], ["W", -0.173, 1.996, 34.57], ["W", 2.068, 0.411, 34.57], ["W", -0.173, 8.334, 34.57], ["W", 2.068, 6.749, 34.57], ["W", 2.068, 3.58, 34.57], ["W", 4.309, 1.996, 34.57], ["W", 6.55, 0.411, 34.57], ["W", 4.309, 8.334, 34.57], ["W", -2.413, 6.749, 34.57], ["W", -0.173, 5.165, 34.57], ["W", 4.309, 6.749, 36.81], ["W", -2.413, 5.165, 36.81], ["W", -0.173, 3.58, 36.81], ["W", 2.068, 1.996, 36.81], ["W", 4.309, 0.411, 36.81], ["W", 2.068, 8.334, 36.81], ["W", 2.068, 5.165, 36.81], ["W", 4.309, 3.58, 36.81], ["W", 6.55, 1.996, 36.81], ["W", -0.173, 0.411, 36.81], ["W", -2.413, 8.334, 36.81], ["W", -0.173, 6.749, 36.81], ["W", 4.511, 7.991, 15.412], ["W", -2.412, 6.21, 15.565], ["W", 0.04, 4.715, 15.569], ["W", 2.249, 3.207, 15.344], ["W", 4.389, 1.624, 15.479], ["W", 6.512, 0.016, 15.595], ["W", 2.273, 6.415, 15.493], ["W", 4.351, 4.768, 15.452], ["W", 6.69, 3.087, 15.545], ["W", 0.014, 1.587, 15.485], ["W", 2.307, 0.037, 15.349], ["W", -0.154, 7.778, 15.499], ["W", 4.473, 6.352, 13.198], ["W", 6.704, 4.75, 13.248], ["W", -0.032, 3.169, 13.24], ["W", 2.232, 1.596, 13.19], ["W", 0.009, 9.49, 13.216], ["W", 2.219, 7.912, 13.26], ["W", 2.221, 4.764, 13.207], ["W", 4.497, 3.173, 13.206], ["W", 6.711, 1.557, 13.238], ["W", 8.938, 0.005, 13.221], ["W", -2.249, 7.906, 13.213], ["W", -0.026, 6.321, 13.267], ["W", 4.483, 4.754, 10.983], ["W", 6.721, 3.171, 10.988], ["W", -0.001, 1.589, 10.981], ["W", 2.238, -0.005, 10.977], ["W", 0.001, 7.92, 10.998], ["W", 2.231, 6.347, 10.981], ["W", 2.243, 3.176, 10.98], ["W", 4.481, 1.582, 10.987], ["W", 6.723, 0.006, 10.986], ["W", 4.475, 7.922, 10.986], ["W", -2.236, 6.333, 10.985], ["W", -0.006, 4.756, 10.989], ["W", 4.379, 0.451, 27.896], ["W", 1.944, 8.318, 27.954], ["W", 4.358, 6.766, 27.569], ["W", -2.287, 5.126, 27.993], ["W", -0.175, 3.445, 27.866], ["W", 2.191, 2.108, 27.614], ["W", -2.39, 8.462, 27.713], ["W", -0.152, 6.702, 27.727], ["W", 2.078, 5.206, 27.926], ["W", 4.375, 3.656, 27.893], ["W", 6.44, 1.984, 28.016], ["W", 8.737, 0.325, 27.763], ["W", 4.267, 1.993, 30.115], ["W", 6.561, 0.404, 30.127], ["W", 4.31, 8.325, 30.039], ["W", -2.419, 6.771, 30.038], ["W", -0.144, 5.175, 30.119], ["W", 2.066, 3.568, 30.075], ["W", 2.047, 0.411, 30.024], ["W", -0.207, 8.335, 30.087], ["W", 2.077, 6.747, 30.086], ["W", 4.322, 5.183, 30.102], ["W", 6.558, 3.585, 30.145], ["W", -0.15, 1.988, 30.085], ["W", 4.306, 3.584, 32.331], ["W", 6.551, 1.996, 32.338], ["W", -0.165, 0.404, 32.318], ["W", -2.421, 8.34, 32.315], ["W", -0.175, 6.751, 32.314], ["W", 2.075, 5.16, 32.333], ["W", 2.061, 1.992, 32.321], ["W", 4.302, 0.407, 32.316], ["W", 2.064, 8.326, 32.333], ["W", 4.311, 6.755, 32.312], ["W", -2.412, 5.182, 32.333], ["W", -0.17, 3.578, 32.329], ["Ti", 2.647, 8.74, 23.057], ["Ti", 3.15, 1.992, 21.078], ["Ti", 6.844, 1.7, 20.568], ["Ti", -2.061, 4.63, 20.378], ["N", -0.194, 4.738, 19.49], ["Ti", 0.214, 9.293, 20.406], ["N", 3.413, 1.957, 23.266], ["N", 1.413, 7.719, 21.688], ["N", 5.26, 5.073, 26.507], ["Ti", 0.596, 4.666, 25.599], ["Ti", 0.478, 1.866, 25.463], ["N", 7.347, 3.258, 21.826], ["N", 7.434, 1.575, 16.855], ["N", 0.695, 6.238, 16.839], ["Ti", -2.62, 8.249, 17.711], ["Ti", 1.943, 3.34, 23.461], ["Ti", 3.945, 1.864, 25.19], ["Ti", 3.938, 5.27, 20.366], ["Ti", 3.061, 8.241, 20.385], ["N", 5.907, 2.022, 24.406], ["Ti", 0.91, 3.671, 20.847], ["Ti", 6.552, 3.53, 25.512], ["Ti", 5.266, 2.934, 22.825], ["N", -1.633, 4.586, 16.835], ["N", 1.45, 2.347, 19.489], ["Ti", 0.296, 6.427, 20.582], ["N", -1.487, 9.233, 21.522], ["N", 0.849, 3.095, 16.815], ["N", 2.857, 0.471, 26.42], ["Ti", 8.209, 0.025, 17.965], ["Ti", 5.57, 4.33, 17.875], ["Ti", -0.526, 8.54, 25.457], ["N", -1.462, 6.299, 21.74], ["N", 1.191, 1.922, 22.036], ["N", 1.104, 8.616, 24.298], ["N", -0.129, 6.554, 25.592], ["Ti", 5.765, 1.593, 18.034], ["N", 6.206, 4.942, 23.964], ["N", 3.318, 8.341, 26.449], ["N", -0.176, 3.363, 24.248], ["Ti", 4.751, 8.284, 25.023], ["Ti", 2.602, 2.134, 17.907], ["Ti", -0.558, 1.865, 22.869], ["N", 3.867, 3.28, 16.885], ["Ti", 2.47, 5.982, 22.515], ["N", 2.987, 7.95, 16.822], ["N", 8.597, 0.432, 24.234], ["Ti", 2.11, 0.343, 23.139], ["N", -0.575, 7.741, 19.147], ["N", 5.824, 5.855, 19.166], ["N", 5.15, 1.553, 21.419], ["N", -4.014, 8.526, 19.303], ["N", 3.911, 1.208, 19.086], ["Ti", 4.26, 6.772, 18.057], ["Ti", -0.924, 6.034, 18.042], ["N", 2.185, 2.958, 25.542], ["N", 2.803, 4.135, 21.522], ["Ti", 0.653, 0.742, 20.434], ["Ti", -2.451, 7.522, 20.368], ["Ti", -0.419, 7.88, 22.793], ["N", 1.973, 9.463, 19.174], ["N", 3.748, 7.205, 23.685], ["N", 2.708, 6.441, 19.347], ["Ti", -2.154, 6.317, 25.508], ["Ti", 5.629, 6.492, 22.885], ["N", 7.821, 1.992, 26.565], ["N", 2.048, 5.237, 24.271], ["N", 7.962, 0.327, 21.558], ["N", 0.794, 0.082, 16.683], ["N", 6.532, 3.06, 19.109], ["Ti", -0.37, 3.03, 18.383], ["Ti", 3.492, 4.621, 25.577], ["Ti", 6.663, 0.542, 25.52], ["Ti", 1.984, 7.028, 25.386], ["Ti", -0.435, 9.29, 17.68], ["Ti", -1.044, 4.68, 22.993], ["N", -2.308, 7.973, 24.133], ["Ti", 1.525, 7.561, 18.108]]}, "run_times": ["r²SCAN relaxation of a bulk crystal, in our DFT code (1 atoms): 4 s on 8 vCPUs (AMD EPYC).", "r²SCAN relaxation of the bulk crystals on their common plane lattice, in our DFT code (1 atoms): 7 s on 16 vCPUs (AMD EPYC).", "melting and quenching of the film with the learned potentials PET-MAD-XS and PET-MAD (198 atoms): 1,092 s on 16 vCPUs (AMD EPYC).", "r²SCAN relaxation of the stack, in our DFT code, 3 runs (198 atoms): 56 to 273 s each on one H200.", "r²SCAN single point, in our DFT code, in which at least one calculation stopped for want of memory, 3 runs: 2,108 to 3,762 s each on 32 vCPUs (Intel Xeon).", "r²SCAN single point, in our DFT code, 26 runs (60 to 198 atoms): 42 to 453 s each on one H100.", "search for the weakest rigid cut with the learned potentials PET-MAD-XS and PET-MAD, 3 runs (198 atoms): 147 to 179 s each on 16 vCPUs (AMD EPYC).", "r²SCAN single point, in our DFT code, in which at least one calculation stopped for want of memory, 14 runs: 286 to 1,801 s each on 16 vCPUs (AMD EPYC, AMD EPYC 9755, Intel Xeon, Intel Xeon 6975P-C).", "r²SCAN single point, in our DFT code, 5 runs (63 to 120 atoms): 1,343 to 9,091 s each on 32 vCPUs (AMD EPYC, AMD EPYC 9755, Intel Xeon).", "r²SCAN relaxation of one of the parted halves, in our DFT code, 4 runs (113 to 135 atoms): 25 to 53 s each on one H100.", "PBEsol relaxation of a bulk crystal, in our DFT code (1 atoms): 8 s on 16 vCPUs (AMD EPYC).", "PBEsol single point, in our DFT code, 5 runs (78 to 198 atoms): 31 to 82 s each on one H100.", "RPBE relaxation of a bulk crystal, in our DFT code (1 atoms): 7 s on 16 vCPUs (AMD EPYC).", "RPBE single point, in our DFT code, 8 runs (60 to 198 atoms): 25 to 106 s each on one H100.", "r²SCAN relaxation of one of the parted halves, in our DFT code, 3 runs (63 to 85 atoms): 413 to 683 s each on 16 vCPUs (AMD EPYC, Intel Xeon).", "PBEsol single point, in our DFT code, 2 runs (78 to 120 atoms): 768 to 3,570 s each on 32 vCPUs (Intel Xeon).", "RPBE single point, in our DFT code (120 atoms): 1,316 s on 32 vCPUs (Intel Xeon).", "RPBE single point, in our DFT code, in which at least one calculation stopped for want of memory: 379 s on 32 vCPUs (Intel Xeon).", "PBEsol single point, in our DFT code, 2 runs (60 atoms): 582 to 866 s each on 16 vCPUs (AMD EPYC, Intel Xeon 6975P-C).", "RPBE single point, in our DFT code, in which at least one calculation stopped for want of memory, 2 runs: 108 to 436 s each on 16 vCPUs (AMD EPYC, Intel Xeon Platinum 8259CL).", "r²SCAN transmission in our DFT code, 3 runs (318 atoms): 194 to 210 s each on one H100.", "PBEsol transmission in our DFT code (318 atoms): 192 s on one H100.", "LAK transmission in our DFT code (318 atoms): 218 s on one H100.", "transmission in our DFT code, with no result as it ran out of memory: 202 s on one H100.", "PBEsol+SOC transmission in our DFT code, in which at least one calculation stopped for want of memory: 7 s on 32 vCPUs (Intel Xeon).", "PBEsol+SOC transmission in our DFT code (318 atoms): 1,555 s on one H100.", "r²SCAN relaxation of one of the parted halves, in our DFT code (113 atoms): 905 s on 32 vCPUs (Intel Xeon)."]}